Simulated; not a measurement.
{"formula": "Fe2CoAl", "space_group": "Immm", "property": "electric field gradients and quadrupole couplings", "method": {"name": "r²SCAN", "program": "dft", "known_error": "In our tests on 74 crystals, none a known magnet or with a U, 83 quadrupole couplings lay typically 10% from the measured ones, but small ones can be far off, and in four salts with nearly degenerate d orbitals Fe's Mössbauer splittings were mostly 1.6 to 3 times too large."}, "notes": ["The gradients are for atoms at rest. Vzz is the tensor's principal value of largest size. A coupling is the size of eQVzz/h, for the isotope's tabulated quadrupole moment Q (Stone, IAEA, INDC(NDS)-0833, 2021).", "The gradients are those of the magnetic state, whose order, uneven filling of the orbitals or slight distortion can give a site a gradient or an asymmetry that the structure's symmetry forbids. Where it makes a site's atoms differ, the largest is given. An NQR line leaves out the hyperfine field of that order, which would split it.", "The remaining notes are on the crystal's structure and ground state.", "r²SCAN puts the magnetic metals Cr, Fe and Co too low in energy beside many of their compounds, so one that has been made can seem unstable, most of all where that element is among its competing phases.", "r²SCAN can give a metal moments that are too large, or that the real one lacks, and can choose the wrong order."], "caution": "Some of these results are doubtful; see the notes after them.", "structure": {"cell": {"a": 2.912, "b": 3.996, "c": 8.152}, "sites": [["Fe", "4i", 0, 0, 0.2376], ["Co", "2b", 0, 0.5, 0.5], ["Al", "2d", 0.5, 0, 0.5]], "relaxed_in": "r²SCAN", "starting_structure": "a calculated one from the Alexandria database"}, "values": {"sites": {"Fe": {"Vzz_1e21_V_per_m2": 3.76, "asymmetry": 0.26}, "Co": {"Vzz_1e21_V_per_m2": 1.53, "asymmetry": 0.05, "isotope": "59Co", "quadrupole_coupling_size_MHz": 15.5, "highest_NQR_line_MHz": 3.32}, "Al": {"Vzz_1e21_V_per_m2": 0.92, "asymmetry": 0.62, "Vzz_axis": "along a", "isotope": "27Al", "quadrupole_coupling_size_MHz": 3.27, "highest_NQR_line_MHz": 0.92}}}, "ground_state": {"method": "r²SCAN", "program": "dft", "energy_above_hull_meV_per_atom": 51, "magnetic_order": "ferromagnetic"}, "notes_on_the_results": {"notes": ["By Löwdin's projections, Al's p orbital along the axis of Vzz holds 0.81 electrons, and the two across it 0.97 each on average. These counts move charge from anions to cations, so they compare only between sites with like neighbours, and to about 0.03 electron. In our tests an imbalance of under 0.2 electron followed the gradient poorly.", "At Fe and Co, a coarser mesh of k-points may change the gradient by up to a quarter, or by 0.04 × 10²¹ V/m² where it is small."]}, "run_times": {"this_property": ["r²SCAN single point with electric field gradients, 2 runs (4 atoms, spin-polarised): 68 s (9,000 k-points) and 2.4 min (21,952 k-points) on 16 vCPUs (AMD EPYC).", "r²SCAN single point (4 atoms, 4,320 k-points, spin-polarised): 38 s on 16 vCPUs (AMD EPYC).", "Together these used 66 vCPU-minutes."]}}